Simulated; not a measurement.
{"material": "amorphous Al₅₄Mg₄₆ oxynitride with 29% N", "family": "silicate glasses and oxynitrides", "design": {"base": "Al", "second": "Mg", "second_percent": 46, "third": null, "third_percent": 0, "fourth": null, "fourth_percent": 0, "nitrogen": 29}, "nominal_atomic_percent": {"Al": 25.6, "Mg": 21.81, "N": 15.25, "O": 37.34}, "method": "One cell of this glass, which learned potentials quenched from the melt and DFT then relaxed. One cell's values scatter about the glass's. Springs kept the hot anions from pairing. So fast a quench leaves more disorder than a real glass has, and the composition may really crystallise or unmix. VASP then calculated the cells in r²SCAN+rVV10 at one k-point, without spin. A cell counts as relaxed if no force is over 0.15 eV/Å. A learned potential proposes how the ions follow a strain or a field, and directions in which it slides are pinned. That can leave one cell's modulus a fifth too high. The moduli are Voigt's averages, an upper bound. Neighbours are counted within 1.32 times the cation's usual distance to its three nearest anions, and their means are over the cations. The mean bond length averages each kind of bond's median. The formation energy is from the elements' crystals and molecules, whose runs had their own cutoff and k-meshes, with no correction. The electrons' responses are plain r²SCAN's. The spectrum is of independent electrons on a finer mesh, with the empty bands raised by HSE06's shift. Tauc's line is fitted where α is 30,000 to 200,000 per cm, and no gap is given where it ends well below the cells' lowest transitions. The index is at 633 nm, from ε∞ in a finite field, with that spectrum's dispersion.", "check_against_measurements": {"summary": "Against measurements on dense films and bulk glasses of oxides and oxynitrides, this method's mean error, and its root-mean-square error in a change, were: density 1% low and 5% (45 cases); Young's modulus 18% low and 21% (29 cases); index 1% high and 3% (34 cases); dielectric constant κ 3% low and 37% (76 cases); Tauc gap 13% low and 23% (31 cases, and 1 with no value). Over amorphous materials of all sorts, they were 1% high and 2% for 50 bond lengths, and 1% high and 13% for 53 coordination numbers. No formation energy or thermal conductivity was compared.", "properties": {"density": {"bar": "met", "least_change_taken_as_resolved": "12%"}, "Young's modulus": {"bar": "missed, with an error in a change of 21% (23% among films), against a bar of 11% and 64% for predicting no change", "least_change_taken_as_resolved": "26%"}, "refractive index": {"bar": "missed, with an error in a change of 4.1% among films, against a bar of 3.5% and 19% for predicting no change", "least_change_taken_as_resolved": "7%"}, "dielectric constant κ": {"bar": "missed, with an error in a change of 37% (45% among films), against a bar of 15% and 90% for predicting no change", "least_change_taken_as_resolved": "45%"}, "Tauc gap": {"bar": "missed, with an error in a change of 23%, against a bar of 9% and 39% for predicting no change", "least_change_taken_as_resolved": "26%"}, "mean bond length": {"bar": "missed, with an error in a change of 2.7% among films, against a bar of 2% and 22% for predicting no change", "least_change_taken_as_resolved": "4%"}, "mean coordination number": {"bar": "missed, with an error in a change of 13% (15% among films), against a bar of 10% and 69% for predicting no change", "least_change_taken_as_resolved": "17%"}}}, "atoms_in_the_cell": {"Al": 25, "Mg": 21, "N": 15, "O": 36}, "density_g_per_cm3": 3.006, "youngs_modulus_gpa": 163.254, "mean_coordination": 4.348, "mean_bond_length_angstrom": 1.949, "formation_energy_ev_per_atom": -2.469, "static_dielectric_constant": 9.702, "refractive_index": 1.822, "tauc_gap_ev": 3.701, "bulk_modulus_gpa": 120.793, "shear_modulus_gpa": 64.034, "electronic_dielectric_constant": 3.224, "hse06_gap_between_levels_at_gamma_ev": 3.206, "failures": [], "structure_from_the_learned_potential": {"cubic_cell_side_angstrom": 10.3, "positions_angstrom": {"Al": [[5.594, 5.521, 9.95], [1.742, 2.068, 1.728], [8.204, 0.417, 5.439], [3.215, 0.014, 8.305], [3.218, 7.177, 5.914], [9.693, 5.432, 6.025], [9.056, 6.606, 3.065], [3.817, 5.844, 3.744], [4.825, 3.91, 5.015], [7.427, 2.766, 3.468], [5.34, 8.644, 4.785], [8.348, 4.916, 1.019], [9.314, 3.724, 8.694], [7.413, 1.232, 8.392], [8.241, 8.222, 5.735], [7.197, 3.43, 6.442], [5.555, 9.82, 10.162], [1.751, 7.395, 2.716], [8.321, 9.142, 9.767], [5.842, 7.757, 7.799], [6.564, 2.764, 0.18], [1.654, 5.863, 8.279], [0.819, 4.558, 3.292], [0.338, 1.578, 4.284], [1.894, 2.94, 9.242]], "Mg": [[3.426, 4.625, 1.301], [0.558, 8.284, 7.698], [4.188, 4.992, 7.494], [0.139, 0.804, 7.354], [5.877, 7.485, 2.013], [6.852, 6.069, 5.044], [6.054, 4.932, 2.5], [2.884, 0.798, 5.767], [4.39, 2.088, 3.178], [2.927, 9.66, 3.257], [2.64, 10.267, 0.565], [5.502, 1.044, 5.582], [10.24, 9.684, 1.955], [7.036, 10.193, 2.647], [8.497, 6.261, 8.447], [0.463, 8.667, 4.654], [3.421, 7.45, 0.098], [2.12, 3.688, 5.981], [0.121, 6.717, 0.41], [4.675, 2.32, 8.466], [9.475, 1.343, 10.257]], "N": [[6.034, 1.176, 9.633], [7.387, 3.437, 1.706], [5.329, 7.016, 3.91], [4.712, 6.194, 1.051], [4.347, 4.122, 3.125], [7.332, 1.547, 6.603], [3.679, 5.35, 5.561], [2.377, 4.184, 8.011], [7.076, 9.368, 4.753], [6.774, 4.03, 4.703], [10.291, 7.729, 2.351], [8.884, 6.703, 4.879], [8.607, 4.392, 7.146], [2.35, 7.834, 4.404], [9.535, 9.504, 6.108]], "O": [[3.148, 1.082, 2.111], [0.628, 4.639, 5.033], [5.015, 6.404, 8.534], [6.229, 1.477, 3.489], [5.484, 3.609, 7.038], [4.252, 10.079, 4.573], [4.751, 8.156, 6.448], [3.901, 9.292, 9.598], [2.022, 3.406, 0.657], [2.554, 8.569, 1.617], [2.158, 5.642, 2.703], [7.318, 7.258, 6.972], [0.918, 0.041, 3.633], [7.576, 6.316, 2.121], [0.795, 0.82, 0.899], [2.919, 1.464, 9.323], [0.238, 2.401, 8.783], [1.825, 6.477, 9.918], [9.706, 5.04, 2.39], [5.728, 9.333, 1.514], [7.317, 5.557, 9.912], [3.88, 2.393, 5.141], [8.836, 0.208, 8.744], [8.482, 10.032, 1.053], [0.982, 2.792, 3.132], [4.294, 0.735, 7.183], [9.664, 4.916, 9.988], [8.068, 2.657, 9.407], [6.621, 8.733, 9.163], [2.377, 7.233, 7.427], [1.679, 9.922, 7.641], [1.129, 1.809, 5.836], [9.433, 7.868, 9.402], [0.063, 6.307, 7.457], [5.172, 3.77, 9.913], [8.841, 1.617, 4.137]]}}, "structure_relaxed_by_dft": {"cubic_cell_side_angstrom": 10.288, "positions_angstrom": {"Al": [[5.587, 5.518, 9.934], [1.743, 2.072, 1.725], [8.2, 0.408, 5.425], [3.209, 0.009, 8.291], [3.215, 7.175, 5.906], [9.677, 5.42, 6.019], [9.041, 6.598, 3.065], [3.819, 5.832, 3.737], [4.821, 3.901, 5.013], [7.429, 2.76, 3.458], [5.343, 8.624, 4.766], [8.338, 4.9, 1.015], [9.298, 3.711, 8.677], [7.397, 1.218, 8.385], [8.238, 8.204, 5.728], [7.189, 3.412, 6.428], [5.539, 9.809, 10.152], [1.75, 7.398, 2.718], [8.311, 9.129, 9.763], [5.837, 7.75, 7.789], [6.548, 2.762, 0.171], [1.651, 5.858, 8.269], [0.824, 4.557, 3.286], [0.344, 1.592, 4.284], [1.889, 2.937, 9.23]], "Mg": [[3.427, 4.623, 1.299], [0.544, 8.269, 7.689], [4.191, 4.982, 7.48], [0.13, 0.805, 7.354], [5.877, 7.475, 2.001], [6.837, 6.052, 5.071], [6.057, 4.936, 2.522], [2.876, 0.785, 5.748], [4.392, 2.087, 3.164], [2.933, 9.655, 3.242], [2.632, 10.264, 0.557], [5.493, 1.041, 5.573], [10.223, 9.683, 1.965], [7.011, 10.177, 2.656], [8.49, 6.245, 8.443], [0.472, 8.665, 4.652], [3.41, 7.444, 0.104], [2.13, 3.684, 5.973], [0.119, 6.703, 0.422], [4.657, 2.319, 8.453], [9.451, 1.354, 10.252]], "N": [[6.016, 1.174, 9.626], [7.379, 3.421, 1.697], [5.337, 6.992, 3.897], [4.702, 6.19, 1.049], [4.341, 4.117, 3.121], [7.324, 1.53, 6.593], [3.687, 5.348, 5.553], [2.38, 4.18, 8.002], [7.082, 9.346, 4.73], [6.77, 4.02, 4.691], [10.276, 7.729, 2.37], [8.861, 6.681, 4.876], [8.592, 4.381, 7.131], [2.354, 7.852, 4.401], [9.531, 9.487, 6.102]], "O": [[3.147, 1.082, 2.103], [0.629, 4.632, 5.027], [5.024, 6.39, 8.508], [6.225, 1.479, 3.495], [5.47, 3.588, 7.004], [4.262, 10.063, 4.554], [4.756, 8.15, 6.433], [3.895, 9.277, 9.583], [2.026, 3.407, 0.654], [2.538, 8.567, 1.604], [2.158, 5.647, 2.709], [7.316, 7.254, 6.97], [0.926, 0.056, 3.634], [7.576, 6.316, 2.102], [0.784, 0.827, 0.902], [2.912, 1.459, 9.312], [0.235, 2.393, 8.78], [1.817, 6.476, 9.906], [9.697, 5.037, 2.383], [5.707, 9.325, 1.518], [7.31, 5.551, 9.902], [3.863, 2.387, 5.127], [8.827, 0.206, 8.745], [8.465, 10.015, 1.065], [0.994, 2.793, 3.133], [4.279, 0.734, 7.167], [9.652, 4.898, 9.975], [8.041, 2.654, 9.377], [6.61, 8.736, 9.147], [2.37, 7.23, 7.414], [1.659, 9.906, 7.66], [1.125, 1.807, 5.841], [9.422, 7.854, 9.403], [0.057, 6.294, 7.45], [5.162, 3.768, 9.882], [8.839, 1.624, 4.138]]}}, "run_times": ["melt and quench on the learned potential PET-MAD-S 1.6 (with VASP's single points, to correct its pressure), 6 runs (97 to 99 atoms): 6,275 to 10,278 s each on 4 vCPUs (AMD EPYC).", "r²SCAN+rVV10 relaxation in VASP, 6 runs (97 to 99 atoms): 193 to 249 s each on 16 vCPUs (AMD EPYC, Intel Xeon).", "r²SCAN response to a field in VASP, 4 runs (97 to 99 atoms): 439 to 743 s each on 16 vCPUs (AMD EPYC, Intel Xeon).", "r²SCAN+rVV10 force constants in VASP, 4 runs (97 to 99 atoms): 367 to 680 s each on 16 vCPUs (AMD EPYC, Intel Xeon).", "r²SCAN+rVV10 elastic constants in VASP, 6 runs (97 to 99 atoms): 538 to 797 s each on 16 vCPUs (AMD EPYC, Intel Xeon).", "HSE06 levels in VASP, 4 runs (97 to 99 atoms): 114 to 140 s each on 16 vCPUs (AMD EPYC).", "r²SCAN optical spectrum in VASP, 4 runs (97 to 99 atoms): 273 to 536 s each on 16 vCPUs (AMD EPYC, Intel Xeon)."]}